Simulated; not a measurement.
{"series": "Responses to fields and strains: AlN with 2 Zn on cation sites and 2 X on cation sites, in a cell of 48 formula units, stress-free", "what_changes": "the element X", "about": "These values are gathered from the members' own records, and the series may have further members that aren't given here. A pair of members is compared in the methods that have both. The methods disagree on it if two put it in opposite orders, each by more than any stated margin, and it's otherwise too close to tell if one is within that margin. Signs are counted likewise. A percentage is null where the mean size is within the margin. Agreement between methods doesn't show that they're right.", "quantities": [{"quantity": "the wurtzite phase's static permittivity along c", "methods_and_checks": ["DFT, for one domain at 0 K, from structures that the learned potential PET-MAD proposed. Each functional has its own relaxations. Against measurements, the static permittivity of stress-free cells in r²SCAN+rVV10 had errors of −35 to +15% (9 values) in AlN and its alloys."], "members": [{"member": "Ti", "r²SCAN+rVV10": 9.91, "r²SCAN": 9.94, "PBEsol": 10.63, "LDA": 10.35, "HSE06": 9.88}, {"member": "Zr", "r²SCAN+rVV10": 10.06, "r²SCAN": 10.08, "PBEsol": 10.76, "LDA": 10.48, "HSE06": 10.05}, {"member": "Hf", "r²SCAN+rVV10": 9.84, "r²SCAN": 9.86, "PBEsol": 10.53, "LDA": 10.25, "HSE06": 9.85}, {"member": "Si", "r²SCAN+rVV10": 9.29, "r²SCAN": 9.31, "PBEsol": 9.94, "LDA": 9.67, "HSE06": 9.28}, {"member": "Ge", "r²SCAN+rVV10": 9.31, "r²SCAN": 9.34, "PBEsol": 9.97, "LDA": 9.7, "HSE06": 9.29}, {"member": "Sn", "r²SCAN+rVV10": 9.5, "r²SCAN": 9.53, "PBEsol": 10.18, "LDA": 9.9, "HSE06": 9.47}], "agreement": {"margin": 0.05, "all methods": {"on_each_member's_sign": {"agree": 6, "disagree": 0}, "on_each_pair's_order": {"agree": 13, "disagree": 0, "too_close_to_tell": 2}}, "r²SCAN against r²SCAN+rVV10": {"on_each_member's_sign": {"agree": 6, "disagree": 0}, "on_each_pair's_order": {"agree": 14, "disagree": 0, "too_close_to_tell": 1}, "mean_difference": 0.025, "mean_absolute_difference_as_percent_of_the_mean_size": 0.3, "mean_absolute_difference_in_changes_between_members_as_percent_of_their_mean_size": 1.5}, "PBEsol against r²SCAN+rVV10": {"on_each_member's_sign": {"agree": 6, "disagree": 0}, "on_each_pair's_order": {"agree": 14, "disagree": 0, "too_close_to_tell": 1}, "mean_difference": 0.683, "mean_absolute_difference_as_percent_of_the_mean_size": 7.1, "mean_absolute_difference_in_changes_between_members_as_percent_of_their_mean_size": 8.0}, "LDA against r²SCAN+rVV10": {"on_each_member's_sign": {"agree": 6, "disagree": 0}, "on_each_pair's_order": {"agree": 14, "disagree": 0, "too_close_to_tell": 1}, "mean_difference": 0.407, "mean_absolute_difference_as_percent_of_the_mean_size": 4.2, "mean_absolute_difference_in_changes_between_members_as_percent_of_their_mean_size": 6.7}, "HSE06 against r²SCAN+rVV10": {"on_each_member's_sign": {"agree": 6, "disagree": 0}, "on_each_pair's_order": {"agree": 13, "disagree": 0, "too_close_to_tell": 2}, "mean_difference": -0.015, "mean_absolute_difference_as_percent_of_the_mean_size": 0.2, "mean_absolute_difference_in_changes_between_members_as_percent_of_their_mean_size": 4.5}}}, {"quantity": "the wurtzite phase's e33, in C/m²", "methods_and_checks": ["DFT, for one domain at 0 K, from structures that the learned potential PET-MAD proposed. Each functional has its own relaxations. Against measurements, the constants e of stress-free cells in r²SCAN+rVV10 had errors of −13 to +24% (14 values) in AlN and its alloys."], "members": [{"member": "Ti", "r²SCAN+rVV10": 1.54, "r²SCAN": 1.49, "PBEsol": 1.62, "LDA": 1.69, "HSE06": 1.56}, {"member": "Zr", "r²SCAN+rVV10": 1.65, "r²SCAN": 1.6, "PBEsol": 1.73, "LDA": 1.8, "HSE06": 1.68}, {"member": "Hf", "r²SCAN+rVV10": 1.63, "r²SCAN": 1.58, "PBEsol": 1.7, "LDA": 1.77, "HSE06": 1.66}, {"member": "Si", "r²SCAN+rVV10": 1.45, "r²SCAN": 1.4, "PBEsol": 1.53, "LDA": 1.59, "HSE06": 1.47}, {"member": "Ge", "r²SCAN+rVV10": 1.43, "r²SCAN": 1.39, "PBEsol": 1.51, "LDA": 1.56, "HSE06": 1.46}, {"member": "Sn", "r²SCAN+rVV10": 1.49, "r²SCAN": 1.44, "PBEsol": 1.55, "LDA": 1.61, "HSE06": 1.51}], "agreement": {"margin": 0.015, "all methods": {"on_each_member's_sign": {"agree": 6, "disagree": 0}, "on_each_pair's_order": {"agree": 14, "disagree": 0, "too_close_to_tell": 1}}, "r²SCAN against r²SCAN+rVV10": {"on_each_member's_sign": {"agree": 6, "disagree": 0}, "on_each_pair's_order": {"agree": 14, "disagree": 0, "too_close_to_tell": 1}, "mean_difference": -0.0483, "mean_absolute_difference_as_percent_of_the_mean_size": 3.2, "mean_absolute_difference_in_changes_between_members_as_percent_of_their_mean_size": 3.0}, "PBEsol against r²SCAN+rVV10": {"on_each_member's_sign": {"agree": 6, "disagree": 0}, "on_each_pair's_order": {"agree": 15, "disagree": 0}, "mean_difference": 0.075, "mean_absolute_difference_as_percent_of_the_mean_size": 4.9, "mean_absolute_difference_in_changes_between_members_as_percent_of_their_mean_size": 7.7}, "LDA against r²SCAN+rVV10": {"on_each_member's_sign": {"agree": 6, "disagree": 0}, "on_each_pair's_order": {"agree": 15, "disagree": 0}, "mean_difference": 0.138, "mean_absolute_difference_as_percent_of_the_mean_size": 9.0, "mean_absolute_difference_in_changes_between_members_as_percent_of_their_mean_size": 12.4}, "HSE06 against r²SCAN+rVV10": {"on_each_member's_sign": {"agree": 6, "disagree": 0}, "on_each_pair's_order": {"agree": 14, "disagree": 0, "too_close_to_tell": 1}, "mean_difference": 0.025, "mean_absolute_difference_as_percent_of_the_mean_size": 1.6, "mean_absolute_difference_in_changes_between_members_as_percent_of_their_mean_size": 5.3}}}, {"quantity": "the wurtzite phase's d33 with its plane clamped, in pm/V", "methods_and_checks": ["DFT, for one domain at 0 K, from structures that the learned potential PET-MAD proposed. Each functional has its own relaxations. Against measurements, the constants d of stress-free cells in r²SCAN+rVV10 had errors of −22 to +28% (9 values) in AlN and its alloys."], "members": [{"member": "Ti", "r²SCAN+rVV10": 4.28, "r²SCAN": 4.14, "PBEsol": 4.89, "LDA": 4.87, "HSE06": 4.36}, {"member": "Zr", "r²SCAN+rVV10": 4.7, "r²SCAN": 4.56, "PBEsol": 5.36, "LDA": 5.34, "HSE06": 4.85}, {"member": "Hf", "r²SCAN+rVV10": 4.63, "r²SCAN": 4.48, "PBEsol": 5.25, "LDA": 5.21, "HSE06": 4.78}, {"member": "Si", "r²SCAN+rVV10": 3.74, "r²SCAN": 3.63, "PBEsol": 4.27, "LDA": 4.23, "HSE06": 3.84}, {"member": "Ge", "r²SCAN+rVV10": 3.73, "r²SCAN": 3.62, "PBEsol": 4.24, "LDA": 4.2, "HSE06": 3.82}, {"member": "Sn", "r²SCAN+rVV10": 3.98, "r²SCAN": 3.86, "PBEsol": 4.5, "LDA": 4.45, "HSE06": 4.06}], "agreement": {"margin": 0.05, "all methods": {"on_each_member's_sign": {"agree": 6, "disagree": 0}, "on_each_pair's_order": {"agree": 14, "disagree": 0, "too_close_to_tell": 1}}, "r²SCAN against r²SCAN+rVV10": {"on_each_member's_sign": {"agree": 6, "disagree": 0}, "on_each_pair's_order": {"agree": 14, "disagree": 0, "too_close_to_tell": 1}, "mean_difference": -0.128, "mean_absolute_difference_as_percent_of_the_mean_size": 3.1, "mean_absolute_difference_in_changes_between_members_as_percent_of_their_mean_size": 4.0}, "PBEsol against r²SCAN+rVV10": {"on_each_member's_sign": {"agree": 6, "disagree": 0}, "on_each_pair's_order": {"agree": 14, "disagree": 0, "too_close_to_tell": 1}, "mean_difference": 0.575, "mean_absolute_difference_as_percent_of_the_mean_size": 13.8, "mean_absolute_difference_in_changes_between_members_as_percent_of_their_mean_size": 14.5}, "LDA against r²SCAN+rVV10": {"on_each_member's_sign": {"agree": 6, "disagree": 0}, "on_each_pair's_order": {"agree": 14, "disagree": 0, "too_close_to_tell": 1}, "mean_difference": 0.54, "mean_absolute_difference_as_percent_of_the_mean_size": 12.9, "mean_absolute_difference_in_changes_between_members_as_percent_of_their_mean_size": 16.6}, "HSE06 against r²SCAN+rVV10": {"on_each_member's_sign": {"agree": 6, "disagree": 0}, "on_each_pair's_order": {"agree": 14, "disagree": 0, "too_close_to_tell": 1}, "mean_difference": 0.108, "mean_absolute_difference_as_percent_of_the_mean_size": 2.6, "mean_absolute_difference_in_changes_between_members_as_percent_of_their_mean_size": 7.3}}}, {"quantity": "the wurtzite phase's thickness coupling kt², in %", "methods_and_checks": ["DFT, for one domain at 0 K, from structures that the learned potential PET-MAD proposed. Each functional has its own relaxations. Against measurements, the coupling of stress-free cells in r²SCAN+rVV10 had errors of −4 to +94% (7 values) in AlN and its alloys."], "members": [{"member": "Ti", "r²SCAN+rVV10": 7.0, "r²SCAN": 6.6, "PBEsol": 7.8, "LDA": 8.2, "HSE06": 7.2}, {"member": "Zr", "r²SCAN+rVV10": 8.0, "r²SCAN": 7.5, "PBEsol": 8.9, "LDA": 9.4, "HSE06": 8.4}, {"member": "Hf", "r²SCAN+rVV10": 8.0, "r²SCAN": 7.5, "PBEsol": 8.8, "LDA": 9.2, "HSE06": 8.4}, {"member": "Si", "r²SCAN+rVV10": 6.2, "r²SCAN": 5.8, "PBEsol": 6.9, "LDA": 7.3, "HSE06": 6.4}, {"member": "Ge", "r²SCAN+rVV10": 6.1, "r²SCAN": 5.7, "PBEsol": 6.7, "LDA": 7.1, "HSE06": 6.3}, {"member": "Sn", "r²SCAN+rVV10": 6.6, "r²SCAN": 6.2, "PBEsol": 7.2, "LDA": 7.6, "HSE06": 6.8}], "agreement": {"margin": 0.15, "all methods": {"on_each_member's_sign": {"agree": 6, "disagree": 0}, "on_each_pair's_order": {"agree": 13, "disagree": 0, "too_close_to_tell": 2}}, "r²SCAN against r²SCAN+rVV10": {"on_each_member's_sign": {"agree": 6, "disagree": 0}, "on_each_pair's_order": {"agree": 13, "disagree": 0, "too_close_to_tell": 2}, "mean_difference": -0.433, "mean_absolute_difference_as_percent_of_the_mean_size": 6.2, "mean_absolute_difference_in_changes_between_members_as_percent_of_their_mean_size": 5.2}, "PBEsol against r²SCAN+rVV10": {"on_each_member's_sign": {"agree": 6, "disagree": 0}, "on_each_pair's_order": {"agree": 13, "disagree": 0, "too_close_to_tell": 2}, "mean_difference": 0.733, "mean_absolute_difference_as_percent_of_the_mean_size": 10.5, "mean_absolute_difference_in_changes_between_members_as_percent_of_their_mean_size": 14.4}, "LDA against r²SCAN+rVV10": {"on_each_member's_sign": {"agree": 6, "disagree": 0}, "on_each_pair's_order": {"agree": 13, "disagree": 0, "too_close_to_tell": 2}, "mean_difference": 1.15, "mean_absolute_difference_as_percent_of_the_mean_size": 16.5, "mean_absolute_difference_in_changes_between_members_as_percent_of_their_mean_size": 17.6}, "HSE06 against r²SCAN+rVV10": {"on_each_member's_sign": {"agree": 6, "disagree": 0}, "on_each_pair's_order": {"agree": 13, "disagree": 0, "too_close_to_tell": 2}, "mean_difference": 0.267, "mean_absolute_difference_as_percent_of_the_mean_size": 3.8, "mean_absolute_difference_in_changes_between_members_as_percent_of_their_mean_size": 10.5}}}, {"quantity": "the wurtzite phase's C33, in GPa", "methods_and_checks": ["DFT, for one domain at 0 K, from structures that the learned potential PET-MAD proposed. Each functional has its own relaxations. Against measurements, the stiffness of stress-free cells in r²SCAN+rVV10 had errors of −16 to +14% (19 values) in AlN and its alloys."], "members": [{"member": "Ti", "r²SCAN+rVV10": 361.0, "r²SCAN": 361.0, "PBEsol": 332.0, "LDA": 348.0, "HSE06": 358.0}, {"member": "Zr", "r²SCAN+rVV10": 351.0, "r²SCAN": 351.0, "PBEsol": 323.0, "LDA": 338.0, "HSE06": 347.0}, {"member": "Hf", "r²SCAN+rVV10": 353.0, "r²SCAN": 352.0, "PBEsol": 325.0, "LDA": 340.0, "HSE06": 348.0}, {"member": "Si", "r²SCAN+rVV10": 387.0, "r²SCAN": 386.0, "PBEsol": 357.0, "LDA": 375.0, "HSE06": 383.0}, {"member": "Ge", "r²SCAN+rVV10": 385.0, "r²SCAN": 384.0, "PBEsol": 355.0, "LDA": 373.0, "HSE06": 381.0}, {"member": "Sn", "r²SCAN+rVV10": 374.0, "r²SCAN": 373.0, "PBEsol": 346.0, "LDA": 363.0, "HSE06": 370.0}], "agreement": {"margin": 1.5, "all methods": {"on_each_member's_sign": {"agree": 6, "disagree": 0}, "on_each_pair's_order": {"agree": 14, "disagree": 0, "too_close_to_tell": 1}}, "r²SCAN against r²SCAN+rVV10": {"on_each_member's_sign": {"agree": 6, "disagree": 0}, "on_each_pair's_order": {"agree": 14, "disagree": 0, "too_close_to_tell": 1}, "mean_difference": -0.667, "mean_absolute_difference_as_percent_of_the_mean_size": 0.2, "mean_absolute_difference_in_changes_between_members_as_percent_of_their_mean_size": 2.8}, "PBEsol against r²SCAN+rVV10": {"on_each_member's_sign": {"agree": 6, "disagree": 0}, "on_each_pair's_order": {"agree": 15, "disagree": 0}, "mean_difference": -28.8, "mean_absolute_difference_as_percent_of_the_mean_size": 7.8, "mean_absolute_difference_in_changes_between_members_as_percent_of_their_mean_size": 5.9}, "LDA against r²SCAN+rVV10": {"on_each_member's_sign": {"agree": 6, "disagree": 0}, "on_each_pair's_order": {"agree": 15, "disagree": 0}, "mean_difference": -12.3, "mean_absolute_difference_as_percent_of_the_mean_size": 3.3, "mean_absolute_difference_in_changes_between_members_as_percent_of_their_mean_size": 4.8}, "HSE06 against r²SCAN+rVV10": {"on_each_member's_sign": {"agree": 6, "disagree": 0}, "on_each_pair's_order": {"agree": 14, "disagree": 0, "too_close_to_tell": 1}, "mean_difference": -4.0, "mean_absolute_difference_as_percent_of_the_mean_size": 1.1, "mean_absolute_difference_in_changes_between_members_as_percent_of_their_mean_size": 3.5}}}]}